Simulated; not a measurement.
{"formula": "C17H9F4N", "space_group": "P-1", "property": "relaxed structure and formation energy", "method": {"name": "r²SCAN+rVV10", "program": "dft", "known_error": "On molecular and organic crystals with hydrogen in our tests, none with a Hubbard U, it put 14 formation energies 0.1 eV per atom below their measured enthalpies, and made volumes 5% too small, on average. Its competing phases and elements may have used any of our builds. Put on one zero, their energies agreed within 0.13 meV per atom in nine of ten, but about one magnetic run in fifty ended in another state."}, "notes": ["The hull is built from a list of measured and predicted phases of these elements, in the same method. Most of those were relaxed by a learned potential and then loosely by DFT, which in a few left the potential's cell as it was.", "The formation energy leaves out zero-point energy, which matters with so much hydrogen.", "The cohesive energy is relative to free atoms, and not to free molecules.", "An organic compound can lie far above the hull and still keep, since its bonds change only over high barriers.", "The groups are judged by their atoms' distances, and leave out bonds to metals.", "A label such as C1 counts that element's sites, in the structure's order.", "The formation energy is relative to graphite, H₂ molecules, N₂ molecules and F₂ molecules.", "Our list of phases has no other structure of this formula, so none was compared.", "In a crystal of molecules, the gap in r²SCAN+rVV10 was typically 35 to 45% narrower than by G₀W₀ in our tests."], "structure": {"cell": {"a": 5.954, "b": 7.209, "c": 14.386, "alpha": 91.32, "beta": 101.6, "gamma": 93.45}, "sites": [["C", "2i", 0.0189, 0.276, 0.2494], ["C", "2i", 0.0017, 0.2065, 0.7752], ["C", "2i", 0.0521, 0.7353, 0.8487], ["C", "2i", 0.0615, 0.76, 0.5875], ["C", "2i", 0.0742, 0.2634, 0.6117], ["C", "2i", 0.0793, 0.2159, 0.8726], ["C", "2i", 0.1441, 0.6884, 0.433], ["C", "2i", 0.1341, 0.7733, 0.6916], ["C", "2i", 0.1568, 0.1919, 0.4577], ["C", "2i", 0.1437, 0.2743, 0.7157], ["C", "2i", 0.2101, 0.6993, 0.531], ["C", "2i", 0.2245, 0.204, 0.5556], ["C", "2i", 0.2768, 0.7977, 0.8896], ["C", "2i", 0.3577, 0.3521, 0.7625], ["C", "2i", 0.3596, 0.8354, 0.7339], ["C", "2i", 0.4167, 0.3567, 0.8606], ["C", "2i", 0.4304, 0.8481, 0.832], ["H", "2i", 0.0675, 0.3053, 0.1065], ["H", "2i", 0.1935, 0.3269, 0.2807], ["H", "2i", 0.2601, 0.6372, 0.3908], ["H", "2i", 0.2718, 0.1383, 0.4155], ["H", "2i", 0.3327, 0.8066, 0.966], ["H", "2i", 0.3771, 0.6547, 0.5644], ["H", "2i", 0.3927, 0.162, 0.589], ["H", "2i", 0.3949, 0.1019, 0.1365], ["H", "2i", 0.4791, 0.8772, 0.6894], ["N", "2i", 0.2816, 0.2893, 0.9148], ["F", "2i", 0.0567, 0.855, 0.0722], ["F", "2i", 0.2074, 0.8742, 0.2609], ["F", "2i", 0.3778, 0.5677, 0.097], ["F", "2i", 0.4932, 0.5726, 0.2867]], "relaxed_in": "r²SCAN+rVV10", "before_relaxation": {"source": "a measured one from the Crystallography Open Database", "space_group": "P-1", "cell": {"a": 6.142, "b": 7.532, "c": 14.593, "alpha": 91.88, "beta": 101.71, "gamma": 95.11}, "sites": [["C", "2i", 0.0091, 0.2776, 0.25], ["C", "2i", 0.0136, 0.2082, 0.772], ["C", "2i", 0.0626, 0.7336, 0.8468], ["C", "2i", 0.0634, 0.7601, 0.5879], ["C", "2i", 0.0745, 0.2637, 0.6088], ["C", "2i", 0.0923, 0.2193, 0.8676], ["C", "2i", 0.1349, 0.6907, 0.434], ["C", "2i", 0.1379, 0.7734, 0.6924], ["C", "2i", 0.1463, 0.1934, 0.4554], ["C", "2i", 0.1479, 0.2747, 0.7127], ["C", "2i", 0.2024, 0.7023, 0.5309], ["C", "2i", 0.2157, 0.2051, 0.552], ["C", "2i", 0.2791, 0.7965, 0.8867], ["C", "2i", 0.3567, 0.3523, 0.758], ["C", "2i", 0.3565, 0.837, 0.7341], ["C", "2i", 0.419, 0.3573, 0.8545], ["C", "2i", 0.426, 0.8484, 0.8309], ["H", "2i", 0.0364, 0.3016, 0.1152], ["H", "2i", 0.1562, 0.3194, 0.2765], ["H", "2i", 0.2308, 0.652, 0.3975], ["H", "2i", 0.2414, 0.1539, 0.4187], ["H", "2i", 0.3263, 0.8039, 0.9516], ["H", "2i", 0.3431, 0.6709, 0.5583], ["H", "2i", 0.3564, 0.1738, 0.5794], ["H", "2i", 0.4276, 0.1087, 0.1419], ["H", "2i", 0.4569, 0.8722, 0.6967], ["N", "2i", 0.2905, 0.2915, 0.9088], ["F", "2i", 0.0408, 0.8493, 0.0775], ["F", "2i", 0.1934, 0.872, 0.2633], ["F", "2i", 0.3786, 0.5683, 0.1044], ["F", "2i", 0.4981, 0.5739, 0.2914]]}}, "values": {"formation_energy_eV_per_atom": -0.242, "energy_above_hull_meV_per_atom": 307, "cohesive_energy_eV_per_atom": 5.42, "band_gap_eV": 3.02, "gap_is_direct": false, "least_direct_gap_eV": 3.04, "density_g_per_cm3": 1.67, "volume_Å3_per_atom": 9.73, "magnetic_order": "none", "covalent_groups_of_non_metals_per_formula_unit": {"C17H9F4N": 1}, "dimensions_of_bonding": 0, "is_polar": false, "nearest_neighbours_Å": {"C–H": 1.08, "C–N": 1.31, "C–F": 1.33, "C–C": 1.38}, "neighbours": {"C1, C3, C7, C9, C11, C12, C13, C15 and C17": "1 H at 1.08 Å and 2 C at 1.38 to 1.40 Å (C–C–C 120 to 121°)", "C2 and C14": "1 F at 1.34 Å and 2 C at 1.38 to 1.40 Å", "C4, C5, C8 and C10": "3 C at 1.39 to 1.47 Å", "C6 and C16": "1 N at 1.31 Å, 1 F at 1.33 Å and 1 C at 1.38 Å", "H1, H2, H3, H4, H5, H6, H7, H8 and H9": "1 C at 1.08 Å", "N": "2 C at 1.31 Å (117° apart)", "F1, F2, F3 and F4": "1 C at 1.33 to 1.34 Å"}, "lowest_mixture_of_other_formulas": [{"formula": "C", "share_of_atoms": 0.532}, {"formula": "NH4(HF)3F", "space_group": "R3c", "share_of_atoms": 0.387, "formation_energy_eV_per_atom": -1.365, "structure_is_from": "the Materials Project"}, {"formula": "CH4", "space_group": "I-43m", "share_of_atoms": 0.081, "formation_energy_eV_per_atom": -0.258, "structure_is_from": "the Materials Project"}], "energy_above_that_mixture_meV_per_atom": 307}, "measured": ["Measured at an unlisted temperature: a = 6.142 Å, b = 7.532 Å, c = 14.593 Å, α = 91.88°, β = 101.71° and γ = 95.11° (Resel et al., Acta Crystallographica C, 1999; COD 2008381). The relaxed volume is 8.2% smaller. In the measured cell, the relaxed fractional coordinates put every atom but H within 0.15 Å of its measured place, and every H within 0.27 Å. A measured place of H is often rough, above all where it was found with X-rays, which hardly see H and put it too near the atom that it is bonded to."], "notes_on_the_results": {"notes": ["DFT reaches this structure both by itself and after a learned potential has taken the relaxation's first steps. No distortion of lower symmetry was looked for, except any that an order of spins or orbitals brings, so the crystal may be unstable against one.", "Its volume ends 8% smaller than in the measured structure from which it began. The calculation leaves out thermal and zero-point expansion.", "The strongest bonds, judged by their lengths, form separate C₁₇H₉NF₄ groups, and the shortest contact between those is H–F at 2.29 Å. Between atoms other than H it is F–F at 2.83 Å.", "No moments survive from a start with parallel spins.", "The band gap is indirect, from the zone-boundary point k = (0, 0, 0.5) to the zone-boundary point k = (0.5, 0, −0.5). The least direct gap lies at a point near k = (−0.23, 0.01, 0.06). Here k is in the reciprocal axes of the conventional cell."]}, "run_times": {"relaxation_and_ground_state": ["The learned potential PET-MAD, first guess at the structure, which DFT may not use (62 atoms): 40 s on 4 vCPUs (AMD EPYC).", "r²SCAN+rVV10 single point, 2 runs (62 atoms, 16 k-points, spin-polarised): 23 to 39 s each on 16 vCPUs (Intel Xeon).", "r²SCAN+rVV10 relaxation, 5 runs (62 atoms): from 13 s (12 k-points, 8 steps) to 38 s (80 k-points, 2 steps) on 16 vCPUs, summing to 2.0 min.", "r²SCAN+rVV10 single point with band energies, 2 runs (62 atoms, 24 k-points): 20 s (bands at 52 k-points) and 35 s (bands at 30 k-points) on 16 vCPUs (Intel Xeon).", "Together these used 66 vCPU-minutes."]}}